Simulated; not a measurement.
{"formula": "P4O8", "space_group": "C2/c", "property": "spin–orbit splittings at the band edges", "method": {"name": "r²SCAN with spin–orbit coupling", "program": "dft", "known_error": "In our tests on 11 semiconductors with no atom heavier than tellurium, r²SCAN's split-off energies were typically 5% under the measured ones (in Carrier and Wei, arXiv:cond-mat/0403409), while its gaps are usually too narrow, and its spin splittings have had only one test against measurement (Sakano et al., arXiv:1205.3005)."}, "notes": ["The bands, and so the gap, were made self-consistent with spin–orbit coupling, with no atom moved.", "The crystal has an inversion, which with time reversal keeps every level twofold, so no band's spins are split.", "Coordinates of k are in the reciprocal axes of the conventional cell.", "The remaining notes are on the crystal's structure and ground state.", "In a crystal of molecules, the gap in r²SCAN+rVV10 was typically 35 to 45% narrower than by G₀W₀ in our tests."], "values": {"r²SCAN_gap_without_the_coupling_eV": 4.62, "r²SCAN_gap_with_the_coupling_eV": 4.62, "valence_top_at": "near k = (0.58, 0, −0.04)", "conduction_bottom_at": "Γ", "valence_spin_splitting_meV": 0, "valence_spin_splitting_coefficient_α_eV_Å": 0, "conduction_spin_splitting_meV": 0, "conduction_spin_splitting_coefficient_α_eV_Å": 0}, "structure": {"cell": {"a": 9.566, "b": 10.094, "c": 6.623, "beta": 97.73}, "sites": [["P", "8f", 0.0375, 0.1822, 0.04], ["P", "8f", 0.1438, 0.3862, 0.3281], ["O", "4e", 0, 0.115, 0.25], ["O", "4e", 0, 0.4654, 0.25], ["O", "8f", 0.0971, 0.2924, 0.4984], ["O", "8f", 0.1607, 0.2905, 0.1444], ["O", "8f", 0.2383, 0.0271, 0.6055]], "relaxed_in": "r²SCAN+rVV10", "starting_structure": "a calculated one from the Materials Project"}, "ground_state": {"method": "r²SCAN+rVV10", "program": "dft", "energy_above_hull_meV_per_atom": 75, "magnetic_order": "none"}, "notes_on_the_results": {"notes": ["Without the coupling, neither edge is a threefold level that lies clear of the other bands, so no split-off energy is given.", "The remaining notes are on the crystal's structure and ground state.", "Another structure of this formula, one built by analogy in space group Pnma, whose strongest bonds, judged by their lengths, form layers, lies 66 meV per atom below the crystal."]}, "run_times": {"this_property": ["r²SCAN single point, 2 runs (24 atoms): 11 s (36 k-points) and 46 s (128 k-points) on 4 vCPUs (Intel Xeon).", "r²SCAN single point with band energies, 2 runs (24 atoms, 36 k-points): 16 s (bands at 11 k-points) and 24 s (bands at 75 k-points) on 4 vCPUs.", "r²SCAN+SOC single point with band energies (24 atoms, 36 k-points, with a search for the band edges over many further k-points): 22 s on 16 vCPUs (Intel Xeon).", "Together these used 12 vCPU-minutes."]}}